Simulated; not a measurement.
{"formula": "NaGaO2", "space_group": "Pna2_1", "property": "point defect", "of": {"defect": "Si on Ga's site"}, "method": {"name": "DD-RSH-CAM supercell at one k-point, with the atoms held where r²SCAN left them after a search in PBEsol, and corrected for its size", "program": "VASP 6.6.1, with our DFT code for the band gap and the permittivities, and pydefect 0.10.1 for the correction", "known_error": "Seventeen donors' levels were 0.19 eV from measured ones on average, but the six deeper than 0.1 eV were 0.4 off and the worst 1.7."}, "notes": ["Charges from +1 to −1 were calculated, in a supercell of 64 atoms whose images lie 10.5 Å apart. There, at one mean-value k-point, away from Γ, VASP relaxed eleven defect structures with PBEsol, and then, with r²SCAN, the best at each charge that the defect held. A relaxation stops, often at its first step in the second functional, once it is predicted to gain under 4 meV more in the first or 8 meV in the second, and that gain is counted. One that runs out of steps may have up to 50 meV left. The size correction (after Kumagai and Oba) uses a static permittivity of 5.3 to 6.8 by axis.", "Only the nearest neighbours are listed, so longer bonds may be left out.", "The remaining notes are on the crystal's structure and ground state.", "The gap in r²SCAN is typically 20 to 30% too narrow, by our tests."], "caution": "Some of these results are doubtful; see the notes after them.", "structure": {"cell": {"a": 5.516, "b": 7.189, "c": 5.284}, "sites": [["Na", "4a", 0.0673, 0.1225, 0], ["Ga", "4a", 0.0639, 0.6262, 0.0159], ["O", "4a", 0.0398, 0.5888, 0.3617], ["O", "4a", 0.1124, 0.1632, 0.4353]], "relaxed_in": "r²SCAN", "starting_structure": "a measured one from the Crystallography Open Database"}, "values": {"host_band_gap_eV": 6.95, "stable_charges": [1, 0], "transition_levels": [{"charges": "+1/0", "above_valence_band_eV": 6.82, "below_conduction_band_eV": 0.13, "kind": "shallow donor"}]}, "ground_state": {"method": "r²SCAN", "program": "our DFT code", "energy_above_hull_meV_per_atom": 0, "magnetic_order": "none"}, "notes_on_the_results": {"notes": ["VASP then ran DD-RSH-CAM on three of the defect's structures and on the perfect cell, with the atoms held. Those are the states that were stable in r²SCAN or might become so, and the hybrid hasn't tested any other charge. The valence-band top is the perfect cell's highest level, moved by r²SCAN's step from its k-point to the true top, and the gap of 7.0 eV is DD-RSH-CAM's by our DFT code. DD-RSH-CAM's share of exact exchange falls from 100% at short range to 34% at long range, which is the inverse of the crystal's electronic permittivity, and is half way between at 0.4 Å.", "As the Fermi level rises through the gap, the defect's charge goes from +1 to 0. (+1/0) is shallow: no deeper state of its electron was found, and a hydrogen-like model with a calculated band mass of 0.37 free-electron masses binds it by roughly 0.13 eV. No negative state was found to be stable in the gap.", "Counting from the valence-band top, the study from r²SCAN's energies, in HSE06's gap of 4.7 eV, has (+1/0) shallow, about 0.13 eV from the conduction-band bottom by a hydrogen-like model.", "At a charge of +1, it has 4 O at 1.64 Å, where Ga had 4 O at 1.85 Å.", "In DD-RSH-CAM some of the charge is in a band at a charge of 0, so that state is left out.", "At a charge of −1 the extra electrons spread widely from each of the search's usual starting structures that settled in PBEsol, whose conduction band lies too low. So four distorted starting structures were relaxed again at a k-point where that band lies 0.85 eV higher. The lowest structure that kept those electrons localised was relaxed in r²SCAN at the usual k-point, and kept them there too.", "These further numbers aren't settled. A state at a charge of 0 isn't counted, since some of the charge is in a band. If it is counted, then by DD-RSH-CAM's own states, at +1, 0 and −1, (+1/0) lies 0.24 eV below the conduction-band bottom. The energy of so spread an electron depends on the cell. At its one k-point, the perfect crystal's lowest empty level lies 0.67 eV above the conduction-band bottom, and the electron gains up to 0.65 eV by exchange with itself.", "A shallow level's depth isn't the hybrid's own, since the model takes its mass and permittivity from the study in r²SCAN. In our tests on nine oxides of Zn, Cd or main-group metals, DD-RSH-CAM's gap was always wider than the measured one, by 0.7 eV on average. So this gap may be too wide, and levels may lie nearer one edge or both than is given."]}, "run_times": {"this_property": ["Our DFT code, r²SCAN DFPT permittivity and Born charges with their ground state (16 atoms, 48 k-points, further k-points of its own for the field's response): 19 s on 16 vCPUs (Intel Xeon).", "Our DFT code, RPA@r²SCAN dielectric matrix at one q-point with its ground state (16 atoms, 2 k-points, 874 empty bands, 150 eV screening cutoff): 11 s on 16 vCPUs (AMD EPYC).", "Our DFT code, DD-RSH-CAM single point (16 atoms, 36 k-points): 54 s on 16 vCPUs (AMD EPYC).", "Our DFT code, DD-RSH-CAM's screened stand-in single point with band energies (16 atoms, 36 k-points, bands at 1 k-point): 53 s on 16 vCPUs (AMD EPYC).", "Our DFT code, r²SCAN single point (16 atoms, 48 k-points): 7 s on 4 vCPUs (AMD EPYC).", "Our DFT code, HSE06 single point with band energies (16 atoms, 36 k-points, bands at 1 k-point): 28 s on 16 vCPUs (Intel Xeon).", "Our DFT code, r²SCAN single point with band energies (16 atoms, 96 k-points, bands at 4 k-points): 17 s on 4 vCPUs (Intel Xeon 6975P-C).", "Our DFT code, r²SCAN DFPT Γ-point phonons, permittivity and Born charges with their ground state (16 atoms, 48 k-points, further k-points of its own for the field's response): 1.7 min on 4 vCPUs (Intel Xeon 6975P-C).", "pydefect, finite-size charge corrections, 13 runs: 2 to 3 s each on 4 vCPUs, summing to 27 s.", "Its runs, timed or not, include those on the perfect crystal, and the semilocal search for the defect's structures."]}}